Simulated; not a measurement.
{"formula": "Ho2Fe17C3", "space_group": "R-3m", "property": "electric field gradients and quadrupole couplings", "method": {"name": "r²SCAN", "program": "our DFT code", "known_error": "In our tests on 74 crystals, none a known magnet or with a U, 83 quadrupole couplings lay typically 10% from the measured ones, but small ones can be far off, and in four salts with nearly degenerate d orbitals Fe's Mössbauer splittings were mostly 1.6 to 3 times too large."}, "notes": ["The gradients are for atoms at rest. Vzz is the tensor's principal value of largest size. A site's number counts its element's sites in the structure's order.", "The gradients are those of the magnetic state, whose order, uneven filling of the orbitals or slight distortion can give a site a gradient or an asymmetry that the structure's symmetry forbids. Where it makes a site's atoms differ, the largest is given.", "In our tests on five metals of lanthanides with 4f in the core, each relaxed in both codes, our DFT code's and VASP's gradients at atoms other than the lanthanide and Pt differed by up to a quarter, and small ones and their asymmetries by more.", "The remaining notes are on the crystal's structure and ground state.", "Ho is calculated as trivalent, with its 4f electrons held in the core, so their moment and levels are left out. Its PAW file is pslibrary's, regenerated with an added f projector that was set by agreement with VASP.", "r²SCAN puts the magnetic metals Cr, Fe and Co too low in energy beside many of their compounds, so one that has been made can seem unstable, most of all where that element is among its competing phases.", "r²SCAN can give a metal moments that are too large, or that the real one lacks, and can choose the wrong order."], "caution": "Some of these results are doubtful; see the notes after them.", "structure": {"cell": {"a": 8.683, "c": 12.533}, "sites": [["Ho", "6c", 0, 0, 0.341], ["Fe", "6c", 0, 0, 0.0964], ["Fe", "9d", 0.5, 0, 0.5], ["Fe", "18f", 0.2834, 0, 0], ["Fe", "18h", 0.163, 0.837, 0.1797], ["C", "9e", 0.5, 0, 0]], "relaxed_in": "r²SCAN", "starting_structure": "a calculated one from the Materials Project"}, "values": {"sites": {"Ho": {"Vzz_1e21_V_per_m2": null}, "Fe1": {"Vzz_1e21_V_per_m2": 0.94, "asymmetry": 0.0}, "Fe2": {"Vzz_1e21_V_per_m2": 5.68, "asymmetry": 0.22}, "Fe3": {"Vzz_1e21_V_per_m2": 2.05, "asymmetry": 0.77}, "Fe4": {"Vzz_1e21_V_per_m2": 5.92, "asymmetry": 0.25}, "C": {"Vzz_1e21_V_per_m2": 0.85, "asymmetry": 0.4, "Vzz_axis": "at 90° to its shortest bond (to Fe)"}}}, "ground_state": {"method": "r²SCAN", "program": "our DFT code", "energy_above_hull_meV_per_atom": 47, "magnetic_order_without_4f_moments": "ferromagnetic"}, "notes_on_the_results": {"notes": ["In 10²¹ V/m², Vzz comes out as +16.4 (asymmetry 0.00) at Ho. That isn't given as a value, since the 4f electrons are frozen as a round shell, which leaves out their own gradient.", "By Löwdin's projections, C's p orbital along the axis of Vzz holds 1.19 electrons, and the two across it 1.19 each on average. These counts move charge from anions to cations, so they compare only between sites with like neighbours, and to about 0.03 electron. In our tests an imbalance of under 0.2 electron followed the gradient poorly.", "At Fe1, Fe2, Fe3 and Fe4, a coarser mesh of k-points may change the gradient by up to a quarter, or by 0.04 × 10²¹ V/m² where it is small."]}, "run_times": {"this_property": ["Our DFT code, r²SCAN single point with electric field gradients, 2 runs (22 atoms, spin-polarised): 81 s (400 k-points) and 2.3 min (864 k-points) on 16 vCPUs (AMD EPYC).", "Our DFT code, r²SCAN single point (22 atoms, 400 k-points, spin-polarised): 90 s on 16 vCPUs (AMD EPYC).", "Together these used 83 vCPU-minutes."]}}